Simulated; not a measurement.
{"formula": "Ba2Yb(BO3)2Cl", "space_group": "P2_1/m", "property": "surface energy and band edges", "of": {"face": "(1 0 1)", "termination": "Cl, with 2 O at 0.89 Å beneath it as cut"}, "method": {"name": "r²SCAN on a slab", "program": "dft"}, "notes": ["The cut isn't flat, but goes round some atoms.", "The cut breaks 8.4 Ba–Cl (3.24 to 3.38 Å), 5.6 Yb–O (2.37 Å) and 2.8 Ba–O (2.82 Å) bonds per nm², for the two new faces together.", "The slab is bare and stoichiometric. A learned potential (PET-OMat) chose its cut and starting positions, from which r²SCAN relaxed it, with its middle held.", "The values leave out spin–orbit coupling.", "The remaining notes are on the crystal's structure and ground state.", "r²SCAN binds trivalent Yb too weakly, by about 0.6 eV for each Yb atom beyond its usual error, and divalent YbCl₂ by 0.4, in our tests against measurement. It also puts Yb's filled 4f levels too high, which narrows the gap of a compound of divalent Yb or closes it.", "Beside the open 4f shell of trivalent Ce, Eu or Yb, the gap in r²SCAN usually opens at the 4f levels, and was 4 to 8 times too narrow in our tests on five oxides.", "With spin–orbit coupling a gap in r²SCAN is usually too narrow, so it needn't be nearer the real one than the gap without.", "r²SCAN can choose the wrong magnetic order, or give one to a crystal that really has none."], "caution": "Some of these results are doubtful; see the notes after them.", "structure": {"cell": {"a": 6.399, "b": 5.275, "c": 11.246, "beta": 96.25}, "sites": [["Ba", "2e", 0.0915, 0.25, 0.2042], ["Ba", "2e", 0.3441, 0.25, 0.5767], ["Yb", "2e", 0.3477, 0.25, 0.9145], ["B", "2e", 0.6231, 0.25, 0.2715], ["B", "2e", 0.7885, 0.25, 0.9287], ["O", "2e", 0.4769, 0.25, 0.3522], ["O", "2e", 0.9938, 0.25, 0.91], ["O", "4f", 0.2917, 0.5263, 0.7657], ["O", "4f", 0.3276, 0.5297, 0.0653], ["Cl", "2e", 0.8517, 0.25, 0.5873]], "relaxed_in": "r²SCAN", "starting_structure": "a measured one from the Crystallography Open Database", "slab": {"atoms": 72, "thickness_A": 15.9, "surface_cell": {"a": 5.27, "b": 13.53, "gamma": 90.0}}}, "values": {"surface_energy_J_per_m2": null, "ionisation_energy_eV": null, "electron_affinity_eV": null}, "ground_state": {"method": "r²SCAN", "program": "dft", "energy_above_hull_meV_per_atom": 0, "magnetic_order": "ferromagnetic", "kind_of_order_is_decided_in_this_method": false}, "notes_on_the_results": {"notes": ["More than 3.5 Å below the face, neighbouring atoms move 0.6 Å against each other as the slab relaxes, so it may no longer be a piece of this crystal. So its figures are unreliable, and none is given as a value.", "The remaining notes are on the crystal's structure and ground state.", "The magnetic order is undecided, since the lowest states are too close to rank with confidence.", "The gap depends on the order: in r²SCAN and on the same k-points, another state, with opposed spins and no net moment, has a gap that is 0.15 eV wider."], "on_the_method": {"known_error": "None applies, since it gives no value."}}, "run_times": {"this_property": ["The learned potential PET-OMat, first guess at the structure, which DFT may not use (24 atoms): 19 s on 4 vCPUs (AMD EPYC).", "The learned potential PET-OMat, screening and relaxations of candidate slabs, 3 runs (at most 96 atoms): from 4.2 min (1 face) to 18 min (13 faces) on 16 vCPUs (AMD EPYC), summing to 27 min.", "r²SCAN relaxation in a fixed cell, 8 runs (spin-polarised, cell with vacuum): from 36 s (24 atoms, 20 k-points, 6 steps) to 2.6 min (72 atoms, 10 k-points, 8 steps) on 16 vCPUs (AMD EPYC), summing to 14 min.", "r²SCAN single point, 14 runs (spin-polarised): from 14 s (24 atoms, 12 k-points, cell with vacuum) to 2.9 min (72 atoms, 18 k-points, cell with vacuum) on 16 vCPUs (AMD EPYC), summing to 15 min.", "r²SCAN single point with band energies, 5 runs (spin-polarised): from 21 s (24 atoms, 64 k-points, bands at 1 k-point) to 4.9 min (72 atoms, 18 k-points, bands at 18 k-points, cell with vacuum) on 16 vCPUs (AMD EPYC), summing to 12 min.", "r²SCAN single point with band energies (24 atoms, 24 k-points, bands at 1 k-point, spin-polarised): 30 s on 4 vCPUs (AMD EPYC).", "HSE06 single point with band energies (24 atoms, 24 k-points, bands at 3 k-points, spin-polarised): 12 min on 16 vCPUs (AMD EPYC).", "HSE06 single point (24 atoms, 12 k-points, spin-polarised, cell with vacuum): 31 min on 16 vCPUs (AMD EPYC).", "HSE06 single point, unfinished, 2 runs (48 atoms, 8 k-points, spin-polarised, cell with vacuum): 5.0 to 6.7 h each on 16 vCPUs (AMD EPYC).", "HSE06 single point, with its SCF unconverged (48 atoms, 8 k-points, spin-polarised, cell with vacuum): 17 min on 16 vCPUs (AMD EPYC).", "Together these used 221 vCPU-hours.", "These runs were for 4 cuts of its faces together."]}}